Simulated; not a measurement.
{"formula": "LaNiPdSnSb", "space_group": "P4/nmm", "property": "Mössbauer parameters", "of": {"nucleus": "119Sn"}, "method": {"name": "r²SCAN", "program": "dft", "known_error": "In our tests its isomer shifts missed 27 measured ones by 0.12 mm/s on average, and its splittings were typically a quarter off, and too large for tin(II)."}, "notes": ["The parameters are for atoms at rest. Velocities are for the γ ray of 23.87 keV. The splitting has the sign of eQVzz, for the excited level's tabulated quadrupole moment Q of −132 mb (Stone, IAEA, INDC(NDS)-0833, 2021).", "The isomer shift is against CaSnO₃ or SnO₂, from the density at the nucleus by a straight line that is fitted to the measured shifts of 27 sites. How well it ranks similar crystals hasn't been tested.", "Spin–orbit coupling is left out, which can move the gradients at and beside Sn and Sb. In our tests it moved some heavy elements' by next to nothing, and Bi's in Bi₂Se₃ by over half."], "values": {"sites": {"Sn": {"isomer_shift_mm_per_s": 1.78, "quadrupole_splitting_mm_per_s": 1.24, "Vzz_1e21_V_per_m2": -14.9, "asymmetry": 0, "Vzz_axis": "along c"}}}, "structure": {"origin_choice": 2, "cell": {"a": 4.45, "c": 10.837}, "sites": [["La", "2c", 0.25, 0.25, 0.2285], ["Ni", "2a", 0.75, 0.25, 0], ["Pd", "2c", 0.25, 0.25, 0.6416], ["Sn", "2b", 0.75, 0.25, 0.5], ["Sb", "2c", 0.25, 0.25, 0.8851]], "relaxed_in": "r²SCAN", "starting_structure": "a calculated one from the Open Quantum Materials Database"}, "ground_state": {"method": "r²SCAN", "program": "dft", "energy_above_hull_meV_per_atom": 21, "magnetic_order": "none"}, "notes_on_the_results": {"notes": ["By Löwdin's projections, Sn's valence shell holds 1.38 s and 2.80 p electrons, of which the p orbital along the axis of Vzz holds 1.10 electrons, and the two across it 0.85 each on average. These counts move charge from anions to cations, so they compare only between sites with like neighbours, and to about 0.03 electron. In our tests such counts followed large changes of a gradient, but not always those of about 10%. In a few test crystals an s electron was worth about +3.6 mm/s of shift, and a p electron −0.4."]}, "run_times": {"this_property": ["r²SCAN single point with electric field gradients (10 atoms, 1,960 k-points): 29 s on 16 vCPUs (AMD EPYC).", "r²SCAN single point with electric field gradients (10 atoms, 800 k-points): 43 s on 4 vCPUs (AMD EPYC).", "r²SCAN single point (10 atoms, 384 k-points): 35 s on 4 vCPUs (AMD EPYC).", "Together these used 13 vCPU-minutes."]}}